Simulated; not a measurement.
{"formula": "CaSn2Sb2", "space_group": "R-3m", "property": "Bader charges", "method": {"name": "r²SCAN+rVV10, with Bader's analysis of the density", "program": "our DFT code", "known_error": "In our tests on over 100 crystals, our DFT code's and VASP's mean charges of an element differed by 0.01 e in the median, and by about 0.3 e at most, in perchlorates, where our DFT code's match a calculation with all the electrons."}, "notes": ["A Bader charge is not an oxidation state: in a salt it's usually smaller, and in an alloy it also counts how the atoms share the space.", "Our own script averages the atoms' charges, and gives any maximum of the density on a bond between two like atoms of a non-metal or metalloid to those atoms.", "Electrons between the atoms, as in an electride, count as an atom's unless the density has a maximum there.", "The values leave out spin–orbit coupling."], "structure": {"cell": {"a": 4.416, "c": 26.991}, "sites": [["Ca", "3a", 0, 0, 0], ["Sn", "6c", 0, 0, 0.2059], ["Sb", "6c", 0, 0, 0.4056]], "relaxed_in": "r²SCAN+rVV10", "starting_structure": "a calculated one from the Alexandria database"}, "values": {"mean_charges_e": {"Ca": 1.41, "Sn": 0.34, "Sb": -1.05}, "mean_basin_volumes_Å3": {"Ca": 15.5, "Sn": 27.5, "Sb": 40.8}}, "ground_state": {"method": "r²SCAN+rVV10", "program": "our DFT code", "energy_above_hull_meV_per_atom": 0, "magnetic_order": "none"}, "run_times": {"this_property": ["Our DFT code, r²SCAN+rVV10 single point with Bader charges (5 atoms, 722 k-points): 21 s on 4 vCPUs (AMD EPYC)."]}}